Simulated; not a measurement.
{"formula": "FeSe2", "space_group": "Pnnm", "property": "the elastic constants, and the bulk, shear and Young's moduli", "method": {"name": "small strains, starting from the crystal as relaxed in LDA", "program": "our DFT code", "run_in": "LDA", "as_run": ["Our DFT code strained the relaxed crystal, in LDA."], "in_general": "The cell is strained slightly along each independent direction, its atoms are relaxed, and the elastic constants are read from the stresses, in the ground state's own method and magnetic order. The moduli are Hill's means for a dense polycrystal at 0 K. They say how a perfect crystal gives at first, and nothing of when it yields or breaks. Our DFT code, VASP or ABINIT gives the forces and stresses, and our own scripts fit the constants to them. Outside our DFT code they also relax the atoms, and they correct VASP's stress for its cutoff."}, "notes": ["Our DFT code strained the relaxed crystal, in LDA."], "structure": {"cell": {"a": 4.685, "b": 5.644, "c": 3.517}, "sites": [["Fe", "2a", 0, 0, 0], ["Se", "4g", 0.2194, 0.3662, 0]], "relaxed_in": "LDA", "starting_structure": "a measured one from the Crystallography Open Database"}, "values": {"bulk_modulus_in_GPa": 149, "shear_modulus_in_GPa": 109, "Young's_modulus_in_GPa": 264}, "notes_on_the_results": {"notes": ["Elastic constants in GPa (atoms relaxed under strains of about 1%, x along a and y in the plane of a and b): C₁₁ = 257, C₁₂ = 60.1, C₁₃ = 109, C₂₂ = 353, C₂₃ = 55.7, C₃₃ = 281, C₄₄ = 80.6, C₅₅ = 124, C₆₆ = 139.", "A polycrystal, by Hill's mean: bulk modulus 149 GPa, shear modulus 109 GPa, Young's modulus 264 GPa, Poisson's ratio 0.20."]}, "run_times": {"this_calculation": ["Our DFT code, LDA relaxation in a fixed cell for the elastic constants, 6 runs (6 atoms, 3,420 k-points, 3 steps): 25 to 38 s each on 16 vCPUs (AMD EPYC), summing to 3.2 min."]}}